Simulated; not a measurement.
{"material": "Nb(110) on Nb₂C(0001) (anti-CdI₂ structure)", "family": "metal films on conducting carbides and nitrides", "design": {"metal": "Nb(110)", "substrate": "Nb2C(0001)"}, "interface": "Nb(110) on Nb₂C(0001) (anti-CdI₂ structure)", "metal_structure": "bcc", "model": "A clean film on a clean face, at 0 K. It is strained to a common cell with at least six of its atoms to a layer, and never to a smaller one or a multiple of that, even where the two lattices match, so it usually meets the face at many different sites. The work of adhesion is the work to part them, or twice the metal's surface energy if that is less. The contact angle follows from it by the Young–Dupré equation.", "method": "r²SCAN+rVV10 with PAW at 450 eV, in the DFT code. The learned potential PET-MAD searched for the face's reconstruction and the film's placing, and DFT relaxed the lowest that it found, with the ceramic's lower half held and the film's outer layers rigid. There is no dipole correction. Each material's crystal and surface energy, and an insulator's band edges, were calculated once beforehand, and aren't among this design's timed runs.", "check_against_measurements": {"summary": "The work of adhesion was compared with published wetting, mostly read at second hand (Samsonov 1980, Xiao 1996, Nicholas 1998, Frage 2002, and others). Nearly all is of liquid drops, whose works were divided by 0.78, the median ratio of the liquids' measured tensions to the calculated surface energies. Only six pairs on these crystals were scored, too few for a verdict. Changes between Ag, Cu, Co and Ni on TiN were 0.89 J/m² off, against 1.68 for predicting none. The one change of substrate was 2.7 J/m² off, against a single doubtful angle for Co on ZrN, so the least change is supported only for a change of metal. On TiN and TiC, Ag, Cu, Co and Sn came out 0.5 to 1.2 J/m² too high. Pairs that reacted in the laboratory or were disputed were left out, though some are allowed here, such as Co on TiC. The angle was not scored, and the height is unchecked. Those six are all on the rock salt structure. Two that were found later, Cu on Mo₂C and Ag on Ti₂SnC, were missed by 0.1 and 0.2 J/m². The second was calculated to wet fully, so its value is just twice silver's surface energy. The other structures are unchecked, as are films of Sb, Bi and compounds.", "properties": {"work of adhesion": {"bar": "missed, with an error in a change of 1.30 J/m² where at most 0.45 was allowed, on 4 independent changes where 8 were needed", "least_change_taken_as_resolved": "1.5 J/m²"}}}, "work_of_adhesion_J_per_m2": 4.96, "work_to_part_J_per_m2": 5.07, "work_to_part_before_sides_relax_J_per_m2": 5.21, "work_to_part_by_PET_MAD_J_per_m2": 4.68, "given_back_as_sides_relax_J_per_m2": {"film": 0.07, "ceramic": 0.07}, "contact_angle_degrees": 0, "metal_surface_energy_J_per_m2": 2.48, "ceramic_surface_energy_mean_of_both_faces_J_per_m2": 2.88, "first_layer_above_highest_ceramic_atom_angstrom": 2.45, "first_layer_to_nearest_ceramic_atom": {"Nb–Nb": {"least_angstrom": 2.86, "mean_angstrom": 2.88, "film_atoms": 10, "film_atoms_near_the_least": 10, "near_means_within_angstrom": 0.35}, "Nb–C": {"least_angstrom": 3.78, "mean_angstrom": 3.86, "film_atoms": 10, "film_atoms_near_the_least": 10, "near_means_within_angstrom": 0.35}}, "in_the_top_angstrom_of_a_cell_of_the_bare_face": "1 Nb", "area_angstrom2": 76.2, "film_principal_strains": [0.0064, -0.0139], "angle_as_laid_between_film_shortest_in_plane_bond_and_face_shortest_repeat_degrees": 0.0, "k_mesh": [5, 2, 1], "crystals": ["Nb₂C is indexed in P-3m1, with a = 3.127 Å, c = 4.972 Å, as DFT relaxed it. It started from the Materials Project's entry mp-2318, which PET-MAD relaxed first."], "structure_relaxed_by_PET_MAD": {"cell_angstrom": [[-0.0, 5.416, 0.0], [-14.071, -2.708, 0.0], [0.0, 0.0, 28.052]], "elements": ["Nb", "Nb", "Nb", "Nb", "Nb", "Nb", "Nb", "Nb", "Nb", "C", "C", "C", "C", "C", "C", "C", "C", "C", "Nb", "Nb", "Nb", "Nb", "Nb", "Nb", "Nb", "Nb", "Nb", "Nb", "Nb", "Nb", "Nb", "Nb", "Nb", "Nb", "Nb", "Nb", "C", "C", "C", "C", "C", "C", "C", "C", "C", "Nb", "Nb", "Nb", "Nb", "Nb", "Nb", "Nb", "Nb", "Nb", "Nb", "Nb", "Nb", "Nb", "Nb", "Nb", "Nb", "Nb", "Nb", "Nb", "Nb", "Nb", "Nb", "Nb", "Nb", "Nb", "Nb", "Nb", "Nb", "Nb", "Nb", "Nb", "Nb", "Nb", "Nb", "Nb", "Nb", "Nb", "Nb", "Nb", "Nb", "Nb", "Nb", "Nb", "Nb", "Nb", "Nb", "Nb", "Nb", "Nb"], "positions_angstrom": [[-10.944, 0.903, 5.5], [-7.817, 0.903, 5.5], [-9.381, -1.805, 5.5], [-4.69, 0.903, 5.5], [-6.254, 3.611, 5.5], [-1.564, 0.903, 5.5], [-3.127, 3.611, 5.5], [-12.508, -1.805, 5.5], [-0.0, 3.611, 5.5], [-12.508, 0.0, 6.696], [-9.381, 0.0, 6.696], [-10.944, 2.708, 6.696], [-6.254, 0.0, 6.696], [-7.817, 2.708, 6.696], [-3.127, 0.0, 6.696], [-4.69, 2.708, 6.696], [0.0, 0.0, 6.696], [-1.563, 2.708, 6.696], [-12.508, 1.805, 7.938], [-9.381, 1.805, 7.938], [-10.944, -0.903, 7.938], [-6.254, 1.805, 7.938], [-7.817, -0.903, 7.938], [-3.127, 1.805, 7.938], [-4.69, -0.903, 7.938], [0.0, 1.805, 7.938], [-1.564, 4.513, 7.938], [-10.939, 0.886, 10.481], [-7.814, 0.892, 10.461], [-9.376, -1.827, 10.47], [-4.682, 0.934, 10.459], [-6.248, 3.62, 10.457], [-1.552, 0.949, 10.481], [-3.116, 3.656, 10.47], [-12.502, -1.801, 10.486], [0.009, 3.642, 10.485], [-12.503, -0.017, 11.715], [-9.376, -0.028, 11.698], [-10.938, 2.677, 11.702], [-6.252, 0.015, 11.694], [-7.813, 2.698, 11.694], [-3.13, 0.058, 11.719], [-4.692, 2.748, 11.703], [0.005, 0.019, 11.728], [-1.562, 2.76, 11.734], [-12.498, 1.774, 12.96], [-9.358, 1.759, 12.957], [-10.921, -0.962, 12.96], [-6.258, 1.825, 12.951], [-7.805, -0.918, 12.951], [-3.155, 1.88, 12.967], [-4.71, 4.566, 12.956], [-14.087, -0.878, 12.968], [-1.593, 4.585, 12.974], [-8.47, 2.979, 15.433], [-7.074, 5.87, 15.419], [-11.251, 2.458, 15.487], [-9.862, 5.46, 15.46], [-14.072, 1.686, 15.45], [-12.653, 4.789, 15.473], [-16.921, 1.034, 15.451], [-15.502, 4.037, 15.461], [-19.739, 0.62, 15.418], [-18.329, 3.512, 15.428], [-7.765, 4.356, 17.817], [-6.36, 1.892, 17.813], [-10.584, 3.84, 17.838], [-9.172, 1.397, 17.827], [-13.402, 3.248, 17.856], [-11.997, 0.843, 17.851], [-16.209, 2.659, 17.831], [-14.802, 0.24, 17.848], [-19.026, 2.137, 17.812], [-17.62, -0.319, 17.819], [-8.473, 2.845, 20.222], [-7.066, 5.824, 20.222], [-11.287, 2.304, 20.222], [-9.88, 5.282, 20.222], [-14.101, 1.762, 20.222], [-12.694, 4.741, 20.222], [-16.915, 1.22, 20.222], [-15.508, 4.199, 20.222], [-19.73, 0.679, 20.222], [-18.323, 3.658, 20.222], [-7.769, 4.335, 22.552], [-6.362, 1.898, 22.552], [-10.583, 3.793, 22.552], [-9.176, 1.356, 22.552], [-13.398, 3.252, 22.552], [-11.991, 0.814, 22.552], [-16.212, 2.71, 22.552], [-14.805, 0.273, 22.552], [-19.026, 2.168, 22.552], [-17.619, -0.269, 22.552]]}, "structure_relaxed_by_DFT": {"cell_angstrom": [[-0.0, 5.416, 0.0], [-14.071, -2.708, 0.0], [0.0, 0.0, 28.052]], "elements": ["Nb", "Nb", "Nb", "Nb", "Nb", "Nb", "Nb", "Nb", "Nb", "C", "C", "C", "C", "C", "C", "C", "C", "C", "Nb", "Nb", "Nb", "Nb", "Nb", "Nb", "Nb", "Nb", "Nb", "Nb", "Nb", "Nb", "Nb", "Nb", "Nb", "Nb", "Nb", "Nb", "C", "C", "C", "C", "C", "C", "C", "C", "C", "Nb", "Nb", "Nb", "Nb", "Nb", "Nb", "Nb", "Nb", "Nb", "Nb", "Nb", "Nb", "Nb", "Nb", "Nb", "Nb", "Nb", "Nb", "Nb", "Nb", "Nb", "Nb", "Nb", "Nb", "Nb", "Nb", "Nb", "Nb", "Nb", "Nb", "Nb", "Nb", "Nb", "Nb", "Nb", "Nb", "Nb", "Nb", "Nb", "Nb", "Nb", "Nb", "Nb", "Nb", "Nb", "Nb", "Nb", "Nb", "Nb"], "positions_angstrom": [[-10.944, 0.903, 5.5], [-7.817, 0.903, 5.5], [-9.381, -1.805, 5.5], [-4.69, 0.903, 5.5], [-6.254, 3.611, 5.5], [-1.564, 0.903, 5.5], [-3.127, 3.611, 5.5], [-12.508, -1.805, 5.5], [-0.0, 3.611, 5.5], [-12.508, 0.0, 6.696], [-9.381, 0.0, 6.696], [-10.944, 2.708, 6.696], [-6.254, 0.0, 6.696], [-7.817, 2.708, 6.696], [-3.127, 0.0, 6.696], [-4.69, 2.708, 6.696], [0.0, 0.0, 6.696], [-1.563, 2.708, 6.696], [-12.508, 1.805, 7.938], [-9.381, 1.805, 7.938], [-10.944, -0.903, 7.938], [-6.254, 1.805, 7.938], [-7.817, -0.903, 7.938], [-3.127, 1.805, 7.938], [-4.69, -0.903, 7.938], [0.0, 1.805, 7.938], [-1.564, 4.513, 7.938], [-10.918, 0.877, 10.456], [-7.796, 0.885, 10.433], [-9.356, -1.833, 10.445], [-4.672, 0.919, 10.428], [-6.235, 3.61, 10.426], [-1.54, 0.93, 10.448], [-3.107, 3.639, 10.437], [-12.481, -1.816, 10.458], [0.025, 3.622, 10.456], [-12.487, -0.032, 11.68], [-9.356, -0.034, 11.662], [-10.921, 2.666, 11.672], [-6.237, 0.008, 11.654], [-7.795, 2.693, 11.654], [-3.118, 0.043, 11.678], [-4.679, 2.739, 11.663], [0.016, -0.002, 11.685], [-1.553, 2.74, 11.687], [-12.488, 1.757, 12.933], [-9.332, 1.752, 12.928], [-10.902, -0.97, 12.93], [-6.242, 1.818, 12.923], [-7.783, -0.925, 12.924], [-3.147, 1.868, 12.934], [-4.699, 4.558, 12.928], [-14.079, -0.901, 12.932], [-1.585, 4.563, 12.936], [-8.472, 2.984, 15.371], [-7.07, 5.869, 15.36], [-11.249, 2.441, 15.429], [-9.866, 5.46, 15.402], [-14.083, 1.696, 15.38], [-12.652, 4.772, 15.404], [-16.934, 1.049, 15.398], [-15.52, 4.063, 15.392], [-19.738, 0.616, 15.366], [-18.336, 3.513, 15.382], [-7.772, 4.359, 17.692], [-6.357, 1.892, 17.691], [-10.609, 3.859, 17.733], [-9.19, 1.406, 17.706], [-13.411, 3.256, 17.765], [-12.016, 0.864, 17.76], [-16.194, 2.644, 17.737], [-14.798, 0.232, 17.754], [-19.014, 2.131, 17.7], [-17.602, -0.332, 17.715], [-8.478, 2.845, 20.072], [-7.071, 5.824, 20.072], [-11.292, 2.303, 20.072], [-9.885, 5.282, 20.072], [-14.106, 1.762, 20.072], [-12.699, 4.74, 20.072], [-16.92, 1.22, 20.072], [-15.513, 4.199, 20.072], [-19.735, 0.678, 20.072], [-18.328, 3.657, 20.072], [-7.774, 4.334, 22.402], [-6.367, 1.897, 22.402], [-10.588, 3.793, 22.402], [-9.181, 1.356, 22.402], [-13.403, 3.251, 22.402], [-11.996, 0.814, 22.402], [-16.217, 2.71, 22.402], [-14.81, 0.272, 22.402], [-19.031, 2.168, 22.402], [-17.624, -0.269, 22.402]]}, "work_of_adhesion_is_capped": "The calculated work to part is larger than the metal's own work of cohesion, so the work of adhesion is the latter. The work to part is the interface's, and a margin of under about 0.1 J/m² doesn't settle which would break first.", "run_times": ["search of a film's placings with PET-MAD (94 atoms): 55 s on 16 vCPUs (AMD EPYC).", "r²SCAN+rVV10 relaxation of a slab, 5 runs (40 to 94 atoms): 46 to 172 s each on 16 vCPUs (AMD EPYC, Intel Xeon)."]}